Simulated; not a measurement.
{"formula": "Mg3ZnTe4", "space_group": "P-43m", "property": "lattice thermal conductivity", "of": {"temperature_K": 300}, "method": {"name": "the phonons' Boltzmann equation with three-phonon, four-phonon and isotope scattering, and wave-like tunnelling between branches, on forces from r²SCAN+rVV10", "program": "The DFT code, phono3py 4.13 and FourPhonon 1.3, with our own scripts for the force constants", "known_error": "In our test of r²SCAN near 300 K on 44 crystals that are bonded in three dimensions, it lay typically 13% above single crystals' measured values and 50% above polycrystals', and one in ten was off by a factor of 2."}, "notes": ["Mg and Zn are ordered here on sites with like surroundings, over which a real sample may mix them at random. The conductivity is the ordered model's. Scattering by disorder is left out, so the disordered alloy's may be several times lower, above all where it mixes unlike masses.", "The conductivity is a mean over directions, for the perfect lattice as it is at 0 K, whether or not that survives to this temperature.", "The force constants were fitted to the forces in 78 randomly displaced supercells, with Born charges found by perturbation theory with r²SCAN.", "The strongest bonds set the cubic forces' share, which says little of a loosely held atom.", "The carriers' medians are weighted by the heat that each mode carries, and that of the free path needn't be the product of the other two. These medians follow whichever modes still carry the heat, so more scattering can raise them.", "Branches are counted from the lowest at each wavevector.", "The phonons' mesh has 1,331 wavevectors, and a listed mode's share of the heat is that of all its equivalent wavevectors together. The modes nearest Γ also stand for the longer waves that the mesh misses, so their shares, and those of the lowest frequencies, depend on the mesh. The four-phonon rates are sampled at random, so the lifetime and share of a mode that is scattered mostly that way can be far off.", "Tunnelling between branches is in the conductivity, and is left out of the shares of the heat and of the medians.", "The grains' walls are taken to scatter every phonon.", "Wavevectors q are in the reciprocal axes of the conventional cell.", "The values leave out spin–orbit coupling.", "The remaining notes are on the crystal's structure and ground state.", "The gap in r²SCAN+rVV10 is typically 20 to 30% too narrow, by our tests.", "With spin–orbit coupling a gap in r²SCAN+rVV10 is usually too narrow, so it needn't be nearer the real one than the gap without."], "caution": "Some of these results are doubtful; see the notes after them.", "structure": {"cell": {"a": 6.352}, "sites": [["Mg", "3c", 0, 0.5, 0.5], ["Zn", "1a", 0, 0, 0], ["Te", "4e", 0.2421, 0.2421, 0.2421]], "relaxed_in": "r²SCAN+rVV10", "starting_structure": "a calculated one from the Alexandria database"}, "values": {"conductivity_W_per_m_K": 11, "isotopically_pure_conductivity_W_per_m_K": 11, "conductivity_in_100_nm_grains_W_per_m_K": 4.7, "frequency_below_which_heat_is_carried_in_100_nm_grains_cm-1": {"50%": 50, "90%": 91}, "percent_of_heat_by_the_lowest_three_branches_in_100_nm_grains": 50, "lattice_thermal_diffusivity_mm2_per_s": 9.0, "isochoric_heat_capacity_MJ_per_m3_K": 1.22, "heat_carriers": {"median_free_path_nm": 200, "median_speed_km_per_s": 2.0, "median_lifetime_ps": 110, "percent_of_heat_capacity_that_carries_half_the_heat": 1.2}, "frequency_below_which_heat_is_carried_cm-1": {"50%": 34, "90%": 72}, "percent_of_heat_by_frequency_cm-1": {"0 to 20": 21, "20 to 30": 26, "30 to 40": 19, "40 to 50": 9, "50 to 60": 7, "60 to 70": 6, "70 to 80": 5, "80 to 90": 2, "over 90": 5}, "percent_of_heat_by_branch": {"1": 24, "2": 29, "3": 22, "4": 2, "5": 2, "6": 4, "7 to 24": 17}, "modes_that_carry_the_most_heat": [{"branch": 3, "at": "q = (1/11, 1/11, 0)", "equivalent_wavevectors": 12, "frequency_cm-1": 26, "speed_km_per_s": 3.7, "lifetime_ps": 270, "percent_of_heat": 8.0}, {"branch": 2, "at": "q = (1/11, 1/11, 0)", "equivalent_wavevectors": 12, "frequency_cm-1": 16, "speed_km_per_s": 2.3, "lifetime_ps": 320, "percent_of_heat": 3.5}, {"branch": 3, "at": "q = (1/11, 0, 0)", "equivalent_wavevectors": 6, "frequency_cm-1": 17, "speed_km_per_s": 3.5, "lifetime_ps": 220, "percent_of_heat": 3.5}, {"branch": 2, "at": "q = (1/11, 0, 0)", "equivalent_wavevectors": 6, "frequency_cm-1": 10, "speed_km_per_s": 2.1, "lifetime_ps": 600, "percent_of_heat": 3.3}, {"branch": 1, "at": "q = (1/11, 0, 0)", "equivalent_wavevectors": 6, "frequency_cm-1": 10, "speed_km_per_s": 2.1, "lifetime_ps": 600, "percent_of_heat": 3.3}, {"branch": 3, "at": "q = (1/11, 1/11, 1/11)", "equivalent_wavevectors": 8, "frequency_cm-1": 34, "speed_km_per_s": 3.9, "lifetime_ps": 140, "percent_of_heat": 2.8}, {"branch": 2, "at": "q = (2/11, 1/11, 0)", "equivalent_wavevectors": 24, "frequency_cm-1": 24, "speed_km_per_s": 2.1, "lifetime_ps": 180, "percent_of_heat": 2.6}, {"branch": 3, "at": "q = (2/11, 1/11, 0)", "equivalent_wavevectors": 24, "frequency_cm-1": 39, "speed_km_per_s": 3.4, "lifetime_ps": 64, "percent_of_heat": 2.5}], "heat_capacity_weighted_anharmonic_linewidth_percent_of_frequency": 0.99, "cubic_forces_at_classical_thermal_displacements_percent_of_harmonic": 22, "four_phonon_percent_of_heat_carrying_phonons_scattering": 19, "tunnelling_percent_of_conductivity": 1}, "ground_state": {"method": "r²SCAN+rVV10", "program": "dft", "energy_above_hull_meV_per_atom": 15, "magnetic_order": "none"}, "notes_on_the_results": {"notes": ["The conductivity would be 25% higher without four-phonon scattering, and 1% lower in the relaxation-time approximation.", "Our own correction for the longest sound waves, which phono3py's mesh samples poorly, gives 10% of the conductivity.", "Tunnelling isn't calculated again for the mean values without four-phonon scattering, with one isotope of each element and in grains, but is held at 0.16 W/(m K).", "By the fitted force constants, the lowest optical mode at Γ is 56 cm⁻¹, with 68% of its kinetic energy on Te and 22% on Zn; and the lowest mode of the waves that double the cell, at R, is 38 cm⁻¹, with 70% of its kinetic energy on Te and 26% on Zn. Under 40 cm⁻¹ the fit can be off by tens of cm⁻¹, and can hide a weak instability.", "A separate calculation of its harmonic spectrum, by frozen waves, found no imaginary mode at its own wavevectors."]}, "run_times": {"this_property": ["Drawing of randomly displaced supercells: 1 s on 4 vCPUs (AMD EPYC).", "r²SCAN+rVV10 single point, 58 runs: from 8 s (32 atoms, 6 k-points) to 34 s (40 atoms, 18 k-points) on 16 vCPUs (AMD EPYC), summing to 13 min.", "r²SCAN+rVV10 single point, 24 runs: from 14 s (24 atoms, 2×2×2 k-mesh) to 21 s (24 atoms, 9 k-points) on 4 vCPUs (AMD EPYC), summing to 7.5 min.", "r²SCAN DFPT permittivity and Born charges with their ground state (8 atoms, 54 k-points, further k-points of its own for the field's response): 31 s on 4 vCPUs (AMD EPYC).", "phono3py and FourPhonon, phonon Boltzmann transport with three-phonon scattering and randomly sampled four-phonon processes, after a fit of force constants to given forces (8 atoms, 1,331 three-phonon q-points): 73 s on 16 vCPUs (AMD EPYC).", "Together these used 4.2 vCPU-hours."]}}